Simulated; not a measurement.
{"formula": "CsCuTcBr6", "space_group": "P312", "property": "orbital make-up of the electronic states", "method": {"name": "r²SCAN+rVV10, with Löwdin's projections of the states", "program": "our DFT code", "known_error": "In our tests on 61 crystals, our DFT code and VASP agreed within 0.05 eV on a centre and 1 point on a share nine times in ten, but another choice of orbitals often changes a share by 10 to 60% of itself, and typically moves a centre by 0.1 eV, or by 0.3 for an early metal's d and 0.7 for a metal's p."}, "notes": ["Our DFT code projects the states on free atoms' orbitals, made orthogonal by Löwdin's method, and our own script averages over energy, so counts and shares are approximate.", "A shell's centre is the mean energy of the middle 80% of its filled states, over all its element's atoms, and its marks are the means around their 10% and 90% points. Its count includes its share of the bonds, so a formally empty shell has one too.", "Energies are from the valence-band top, and states are counted down to −12 eV, or −17 for Cs 5p and Br 4p. A shell may have gaps between its marks, so its centre is a mean and needn't be a level. Weight in a distant band can pull a mark far out, and the centre too.", "The shares of the highest filled and the lowest empty state are means over any states that are degenerate with them. Those within 0.3 eV can differ, since a flatter band nearby can outweigh that state.", "The rest of the states lies in shells that aren't named, such as most elements' outer s, or in no orbital, as between the atoms. Most metals' empty p shells aren't projected on, so their neighbours' counts and shares take in part of that weight.", "The empty d shell of Cs isn't projected on, so the other atoms' shares take in part of that weight.", "These states are calculated without spin–orbit coupling, which would split Br 4p and Cs 5p.", "The remaining notes are on the crystal's structure and ground state.", "r²SCAN binds monovalent Cu in halides too weakly against divalent Cu and the metal, by 0.3 to 0.5 eV for each Cu atom in our tests against measurement. So it makes the real CuCl, CuBr and CuI unstable, and halides with less Cu too stable.", "Without a U, the gap in r²SCAN+rVV10 of a compound with moments on an open d shell can be several times too narrow.", "r²SCAN+rVV10 can choose the wrong magnetic order, or give one to a crystal that really has none."], "structure": {"cell": {"a": 6.638, "c": 8.143}, "sites": [["Cs", "1a", 0, 0, 0], ["Cu", "1d", "1/3", "2/3", 0.5], ["Tc", "1f", "2/3", "1/3", 0.5], ["Br", "6l", 0.3665, 0.0118, 0.677]], "relaxed_in": "r²SCAN+rVV10", "starting_structure": "a calculated one from the Alexandria database"}, "values": {"filled_shells": {"Cs 5p": {"electrons_per_atom": 6.0, "centre_eV": -8.53, "lower_mark_eV": -8.6, "upper_mark_eV": -8.4}, "Cu 3d": {"electrons_per_atom": 9.8, "centre_eV": -0.9, "lower_mark_eV": -2.8, "upper_mark_eV": -0.1}, "Tc 4d": {"electrons_per_atom": 5.4, "centre_eV": -3.74, "lower_mark_eV": -5.2, "upper_mark_eV": -1.4}, "Br 4p": {"electrons_per_atom": 5.4, "centre_eV": -3.33, "lower_mark_eV": -5.1, "upper_mark_eV": -1.7}}, "shares_within_0.3_eV_of_the_valence_band_top_percent": {"Cu 3d": 65, "Br 4p": 28, "Tc 4d": 5, "the rest": 2}, "shares_within_0.3_eV_of_the_conduction_band_bottom_percent": {"Tc 4d": 72, "Br 4p": 19, "Cu 3d": 5, "the rest": 3}, "shares_of_the_highest_filled_state_percent": {"Cu 3d": 65, "Br 4p": 27, "Tc 4d": 6, "the rest": 2}, "shares_of_the_lowest_empty_state_percent": {"Tc 4d": 74, "Br 4p": 16, "Cu 3d": 6, "the rest": 4}}, "ground_state": {"method": "r²SCAN+rVV10", "program": "our DFT code", "energy_above_hull_meV_per_atom": 92, "magnetic_order": "antiferromagnetic"}, "notes_on_the_results": {"notes": ["The highest energy at which Cs 5p holds most of the states is −8.46 eV, and the next band begins 2.85 eV above that."]}, "run_times": {"this_property": ["Our DFT code, r²SCAN+rVV10 single point with density of states (18 atoms, 45 k-points, 324-point k-mesh for the density of states, spin-polarised): 3.0 min on 16 vCPUs (AMD EPYC)."]}}